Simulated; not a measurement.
{"formula": "MgSi2B12", "space_group": "Pnma", "property": "point defect", "of": {"defect": "interstitial H"}, "method": {"name": "HSE06 supercell at one k-point, with the atoms held where r²SCAN left them after a search in PBEsol, and corrected for its size", "program": "VASP 6.6.1, with our DFT code for the band gap and the permittivities, and pydefect 0.10.1 for the correction", "known_error": "Hydrogen's levels were 0.09 eV from measured ones on average in eight semiconductors."}, "notes": ["Charges from +1 to −1 were calculated, in a supercell of 120 atoms whose images lie 10.4 Å apart. There, at one mean-value k-point, away from Γ, VASP relaxed 14 defect structures with PBEsol, and then, with r²SCAN, the best at each charge that the defect held. A relaxation stops, often at its first step in the second functional, once it is predicted to gain under 4 meV more in the first or 8 meV in the second, and that gain is counted. One that runs out of steps may have up to 50 meV left. The size correction (after Kumagai and Oba) uses a static permittivity of 9.2 to 11.9 by axis.", "Only its likeliest places were calculated, so a lower one may have been missed. Only the nearest neighbours are listed, so longer bonds may be left out.", "The remaining notes are on the crystal's structure and ground state.", "The gap in r²SCAN is typically 20 to 30% too narrow, by our tests."], "caution": "Some of these results are doubtful; see the notes after them.", "values": {"host_band_gap_eV": 2.64, "stable_charges": [1, -1], "transition_levels": [{"charges": "+1/-1", "above_valence_band_eV": 1.81, "below_conduction_band_eV": 0.83}]}, "structure": {"cell": {"a": 11.003, "b": 6.113, "c": 8.377}, "sites": [["Mg", "4c", 0.0709, 0.25, 0.1589], ["Si", "4c", 0.0817, 0.25, 0.8679], ["Si", "4c", 0.4155, 0.25, 0.1012], ["B", "4c", 0.1007, 0.25, 0.4454], ["B", "4c", 0.1534, 0.25, 0.6487], ["B", "4c", 0.3526, 0.25, 0.3454], ["B", "4c", 0.403, 0.25, 0.5569], ["B", "8d", 0.1693, 0.5148, 0.9668], ["B", "8d", 0.1728, 0.017, 0.5301], ["B", "8d", 0.2082, 0.5919, 0.1662], ["B", "8d", 0.213, 0.091, 0.3335]], "relaxed_in": "r²SCAN", "starting_structure": "a measured one from the Crystallography Open Database"}, "ground_state": {"method": "r²SCAN", "program": "our DFT code", "energy_above_hull_meV_per_atom": 0, "magnetic_order": "none"}, "notes_on_the_results": {"notes": ["VASP then ran HSE06 on three of the defect's structures and on the perfect cell, with the atoms held. Those are the states that were stable in r²SCAN or might become so, and the hybrid hasn't tested any other charge. The valence-band top is the perfect cell's highest level, moved by r²SCAN's step from its k-point to the true top, and the gap of 2.6 eV is HSE06's by our DFT code.", "As the Fermi level rises through the gap, the defect's charge goes from +1 to −1. (+1/−1) lies 1.81 eV above the valence-band top and 0.83 eV below the conduction-band bottom. It takes more than one electron at once (negative U), and there the charge 0 lies 0.31 eV higher.", "Counting from the valence-band top, the study from r²SCAN's energies, in the same gap, has (+1/−1) at 1.84 eV.", "At a charge of +1, it has 1 B at 1.25 Å. At a charge of −1, it has 1 Si at 1.67 Å and 1 Mg at 1.81 Å.", "HSE06 often makes so wide a gap too narrow, by a few tenths of an eV or, in the widest, by over 2 eV, so levels may lie further from one edge or both than is given, and one just inside the true gap may be missed."]}, "run_times": {"this_property": ["Our DFT code, r²SCAN single point (60 atoms, 16 k-points): 11 s on 4 vCPUs (AMD EPYC).", "Our DFT code, HSE06 single point with band energies (60 atoms, 16 k-points, bands at 4 k-points): 3.1 min on 32 vCPUs (AMD EPYC).", "Our DFT code, r²SCAN single point with band energies (60 atoms, 54 k-points, bands at 4 k-points): 25 s on 16 vCPUs (Intel Xeon).", "Our DFT code, r²SCAN DFPT Γ-point phonons, permittivity and Born charges with their ground state (60 atoms, 36 k-points, further k-points of its own for the field's response): 2.7 min on 16 vCPUs (Intel Xeon).", "pydefect, finite-size charge corrections, 16 runs: 2 to 4 s each on 4 vCPUs, summing to 44 s.", "Its runs, timed or not, include those on the perfect crystal, and the semilocal search for the defect's structures."]}}